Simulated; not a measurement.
{"film": "amorphous In–Ga–Zn oxide (In:Ga:Zn = 3:1:1)", "defect": "an oxygen vacancy", "method": "Plane-wave PAW DFT in VASP 6.6.1, with the potentials In_d, Ga_d_GW, Zn, O and H, at 450 eV, in a periodic amorphous cell of about 72 metal atoms, made self-consistent at the one k-point (¼, ¼, ¼). Each run begins with a rough one in PBEsol, which in a charged cell gives a BRMIX warning, as it starts from neutral atoms. Every run is a single point at a structure that r²SCAN relaxed in our DFT code, in a cell that a learned potential had quenched. A defect's structure is a minimum from a search about one site. It needn't be the lowest there, nor its charge the stable one. The cell has one defect for about 100 O, and a uniform background cancels any charge. Its O are matched to the perfect film's by the least movement, which also names any vacant site, and a distance from the defect is from the nearest of that site and its H. r²SCAN and LAK are meta-GGAs, and HSE06 is a screened hybrid. A shift is a core electron's binding energy, as XPS sees it, less its element's mean in the perfect cell. An initial-state shift has no hole, and is that of the depth of r²SCAN's 1s level, for the metals too. A shift with the hole comes from the cost in total energy of taking an electron from one atom's O 1s, In 3d, Ga 2p or Zn 2p shell and out of the cell, while the valence electrons relax, without spin, and the atoms and the other core electrons are held. That cost less the 1s level's depth is set against its mean over eight O, or two atoms of that metal, drawn at random from the perfect cell, and the difference is added to the initial-state shift. A defect's cell is aligned with the perfect one on the levels of the half of the atoms that lie furthest from the defect. The atoms described are any hydroxyl's O, the nearest metal to any H on metal and, where electrons are trapped, the nearby metal or pair of metals whose spheres gain most s electrons in r²SCAN. Beside an H, those must also match the metals that hold the electrons in our DFT code. If that leaves no O or no metal, the most changed one is added, which is that within 4 Å whose 1s level the defect moves most, up or down. In, Ga and Zn count as bonded to O within 2.65, 2.35 and 2.5 Å, and to H within 2.45, 2.2 and 2.25, and H to O within 1.3.", "film's_making": "The film is modelled by 8 cubic, periodic and stoichiometric cells of 168 atoms, with no surface and no hydrogen of their own. A learned potential cooled each from a melt, at 10 K/ps from 1,900 to 700 K, at no pressure. r²SCAN relaxed the cells to zero pressure, though a cube keeps a shear stress of about 1 GPa, and aged them: it put a vacancy (neutral, and +2) or a proton at each O, or a hydride beside each metal atom, relaxed, undid that and relaxed again, and kept any form that was over 0.04 eV lower with no O–O or metal–metal bond. A wider search can still find lower ones. A sputtered or ALD film isn't made so, and its structure may differ.", "known_errors": "An initial-state shift can have the wrong sign beside a defect: in our first 450 or so defects, r²SCAN's hole added 0.4 to 1.0 eV at a hydroxyl, and took 0.3 to 1.0 eV from a metal with trapped electrons, 0.2 ± 0.1 from a hydride's metal and 0.1 ± 0.2 from an O beside a vacancy. Beside a charged defect that was alone, with no free carriers, the shifts would be roughly 0.2 eV higher for each positive charge and lower for each negative one, which can be 100% of them, and that isn't added. The few drawn atoms leave the zero of the shifts with a hole unsure by about 0.04 eV, or 8% of a shift of 0.5 eV. In five defects' cells, a cutoff of 600 eV or four k-points moved r²SCAN's shifts by at most 0.01 eV, or 2% of their mean size. Between gases, such shifts were within about 5% of those of PySCF with all electrons, though each metal had only two or three gases. No larger cell was tried, and no second code has repeated a film.", "lab_check": "Against hydroxyls' measured O 1s shifts in eight crystalline hydroxides and oxyhydroxides, r²SCAN's were 14% (0.16 eV) off on average, mostly too small, which passes our bar of 25%. LAK's and HSE06's were 12% off. In amorphous InGaZnO₄, ZnGa₂O₄ and ZnAl₂O₄, seven separations of O 1s from a metal's line, less the same in that metal's own oxide, were 92% (0.23 eV) off in r²SCAN, which misses that bar, though the sources themselves scatter by 0.1 to 0.3 eV. The shifts of metal–metal bonds in GaSe and InSe had the right sign and were 33% too small, but are too few for a test. No shift at a vacancy or a hydride was checked.", "series": "XPS shifts: oxygen vacancies in amorphous In–Ga–Zn oxide (In:Ga:Zn = 3:1:1)", "cell": {"name": "cell 7, site 124", "atoms_with_no_defect": "In42 Ga14 Zn14 O98", "side_Å": 12.91, "film's_density_g/cm³": 6.27}, "charge": "+2", "metals_about_the_vacant_site_in_the_perfect_film": "In2Zn2", "atoms_within_4_Å_of_the_defect_or_described_below,_by_their_numbers_in_this_cell,_xyz_in_Å": "the vacant site: 0.00 0.00 0.00; O 94: 1.03 1.07 0.83; In 28: -0.69 -0.06 1.84; In 30: 1.10 1.40 -1.24; O 72: -2.09 -0.93 0.46; Zn 56: 1.19 -2.27 0.13; O 121: 0.44 -1.87 1.85; O 133: 0.01 0.37 -2.76; O 119: 0.06 -2.50 -1.43; O 89: -1.47 2.29 1.08; Zn 66: -2.61 -0.14 -1.33; Zn 68: 2.81 0.13 1.33; O 127: 3.02 -1.43 0.08; In 12: -1.89 -2.85 -0.52; O 70: -0.22 2.96 -1.79; O 124: 2.68 0.29 -2.24; In 23: 0.36 2.87 2.03; O 140: -2.70 1.72 -1.55; O 107: 0.42 1.28 3.38; Zn 67: -1.43 1.71 -3.11; Ga 49: 1.37 -0.53 -3.56; O 92: -2.62 -1.76 -2.29", "about_this_form": ["The film doesn't go back once this defect is undone, so its changes include a lasting rearrangement."], "atoms": [{"line": "O 1s of atom 94", "is": "the most changed O within 4 Å", "neighbours_(and_how_many_O_each_metal_has)": "Zn at 2.07 Å (4 O), In at 2.10 Å (5 O), In at 2.27 Å (4 O), In at 2.29 Å (6 O)", "from_the_defect_Å": 1.7, "in_the_perfect_film": "In at 2.07 Å (4 O), Zn at 2.08 Å (4 O), In at 2.16 Å (6 O), In at 2.21 Å (6 O)", "moved_from_there_Å": 1.15, "initial-state_shift_in_r²SCAN_eV": 0.92, "of_which_the_change_from_the_perfect_film_eV": 0.78, "shift_with_the_hole_eV": {"r²SCAN": 0.55, "LAK": 0.57, "HSE06": 0.61}}, {"line": "In 3d of atom 23", "is": "the most changed metal within 4 Å", "neighbours": "O at 2.02, 2.08, 2.14 and 2.27 Å; nearest metal In at 3.11 Å", "from_the_defect_Å": 3.53, "in_the_perfect_film": "O at 2.02, 2.07, 2.12 and 2.12 Å; nearest metal In at 3.31 Å", "moved_from_there_Å": 0.02, "initial-state_shift_in_r²SCAN_eV": 1.1, "of_which_the_change_from_the_perfect_film_eV": 0.67, "shift_with_the_hole_eV": {"r²SCAN": 0.94, "LAK": 0.97, "HSE06": 1.04}}], "other_atoms_within_4_Å": {"columns": "the atom (and its neighbours), its distance from the defect in Å, its initial-state shift in r²SCAN, and the change in that from the perfect film, in eV", "rows": ["In 28 (6 O, was 5 O) 1.97 0.70 0.32", "In 30 (5 O, was 6 O) 2.17 -0.10 0.40", "O 72 (In2Zn2) 2.33 0.43 0.25", "Zn 56 (4 O) 2.57 0.39 0.61", "O 121 (InGaZn) 2.67 0.40 0.38", "O 133 (InGaZn) 2.78 -0.11 0.45", "O 119 (In2GaZn, was InGaZn) 2.88 0.01 0.54", "O 89 (In4, was In3) 2.93 0.56 0.25", "Zn 66 (4 O) 2.93 -0.20 0.09", "Zn 68 (4 O) 3.11 0.30 -0.23", "O 127 (InGaZn2) 3.34 0.46 0.07", "In 12 (5 O) 3.46 0.16 0.10", "O 70 (In2Zn2) 3.46 -0.21 0.23", "O 124 (In2Ga2) 3.50 -0.11 0.25", "O 140 (InGaZn2) 3.56 -0.15 0.01", "O 107 (In4) 3.64 0.33 -0.09", "Zn 67 (5 O) 3.82 -0.22 0.14", "Ga 49 (4 O, was 5 O) 3.85 0.18 0.15", "O 92 (In3Zn) 3.90 -0.27 -0.13"]}, "initial-state_shifts_in_r²SCAN_of_the_cell's_97_O": {"mean_change_from_the_perfect_film_of_the_12_within_4_Å_eV": 0.25, "greatest_eV": {"here": 0.92, "at_the_same_sites_in_the_perfect_film": 0.7}, "number_over_+0.8_eV": {"here": 1, "at_the_same_sites_in_the_perfect_film": 0}}, "rough_addition_to_the_shifts_beside_the_defect_if_it_were_alone,_with_no_background_or_free_carriers,_as_a_point_charge_in_the_film's_calculated_static_permittivity_eV": 0.37, "mean_seconds_for_one_hole_on_16_vCPUs,_with_the_last_two_starting_from_r²SCAN's_orbitals": {"the start in PBEsol": 346, "r²SCAN": 566, "LAK": 702, "HSE06": 3416}, "run_times": ["r²SCAN ground state, with core levels and field gradients, in VASP, 2 runs (167 to 168 atoms): 625 to 978 s each on 16 vCPUs (AMD EPYC, Intel Xeon).", "single points with a core hole in r²SCAN, then LAK, then HSE06, in VASP, 2 runs (167 atoms): 4,982 to 5,085 s each on 16 vCPUs (AMD EPYC).", "LAK ground state, with core levels and field gradients, in VASP (167 atoms): 1,058 s on 16 vCPUs (Intel Xeon).", "HSE06 ground state, with core levels and field gradients, in VASP (167 atoms): 2,820 s on 16 vCPUs (Intel Xeon)."]}